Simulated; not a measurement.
{"material": "amorphous Ca₂Sm₂O₅ on GaN", "family": "amorphous insulators on GaN and silicon carbide", "design": {"channel": "GaN", "host": "Ca", "guest": "Sm", "share": 0.5, "nitrogen": 0}, "what": "one cell of amorphous Ca₂Sm₂O₅", "formula": "Ca22Sm22O55", "method": "Quenched from the melt with the learned potential PET-MAD, which also gave the vibrations, and relaxed with its cell in r²SCAN (our DFT code). The gap with vibrations is from one snapshot, so its difference from the gap at rest is noisy. A gap is at Γ. It passes over one filled level for every 20 anions, and up to as many empty ones that are spread over fewer than ten atoms. The optical permittivity is from r²SCAN in VASP.", "check_against_measurements": {"summary": "Barriers for holes were compared with 18 photoemission values from three groups, mostly of simple oxides on GaN. A change of insulator within one group's values was 0.63 eV off, against 1.03 eV for predicting no change, but among the metal oxides alone it was hardly better than predicting no change. Barriers for electrons failed the same check (1.6 eV off, no better than no change), and oxynitrides, the interface's own dipole and the other properties are unchecked.", "properties": {"barrier for holes": {"bar": "missed, with an error in a change of 0.63 eV, where 0.5 was allowed and predicting no change gives 1.03", "least_change_taken_as_resolved": "0.65 eV"}}, "failed": {"barrier for electrons": "an error in a change of 1.63 eV, against a bar of 0.50 and 1.60 for predicting no change"}}, "known_limit": "Against 12 measured cases on GaN and SiC, ten of this method's conduction edges were within about 0.8 eV, as often high as low. MgO's was about 3 eV too low, and that of an oxide of Al and Ti 1.5 eV too high. So a change in the barrier for electrons between insulators was no better than predicting none. Where our DFT code holds a lanthanide's 4f shell in the core, it uses pslibrary's PAW files with an added f projector. That projector was set by agreement with VASP, so a repeat in VASP isn't wholly independent.", "caveats": ["The learned potential treated Sm as Y. DFT has Sm with its 4f shell in the core, so the edges leave out any 4f levels.", "By our own rule, a cell is partly crystallised if its cations' strongest Bragg peak is over half a perfect crystal's. Glassy ones have 0.15 to 0.4 of it, and some lie between.", "The hybrid's gaps of these glasses can miss those of real films by about 2 eV either way. Silica's is 9.9 eV against a measured 8.9 (Afanas'ev and Stesmans, 2000), and MgO's barriers on GaN are 2.3 eV for holes and 0.1 for electrons, against a measured 1.2 and 2.8 (Supardan and colleagues, 2019)."], "quench_ps": 13.8, "partly_crystallised": false, "density_g_cm3": 5.012, "optical_permittivity_zz": 3.561, "gap_ev": {"r2scan": 3.035, "hse06": 3.989, "dielectric_dependent_pbe0": 4.971, "dielectric_dependent_pbe0_with_vibrations": 4.756}, "cations": {"Ca": {"anions_around": 5.0, "median_bond_angstrom": 2.324}, "Sm": {"anions_around": 5.591, "median_bond_angstrom": 2.321}}, "largest_force_left_ev_angstrom": 0.048, "structure_from_learned_potential": {"lattice_angstrom": [[11.766, 0.0, 0.0], [0.0, 11.766, 0.0], [0.0, 0.0, 11.766]], "sites_fractional": [["Ca", 0.6177, 0.2657, 0.7805], ["Ca", 0.6645, 0.138, 0.0246], ["Ca", 0.2675, 0.5058, 0.0947], ["Sm", 0.6434, 0.8163, 0.4074], ["Sm", 0.2301, 0.6923, 0.3406], ["O", 0.6197, 0.0672, 0.1949], ["O", 0.4456, 0.446, 0.5218], ["Ca", 0.3859, 0.0969, 0.5897], ["O", 0.1674, 0.7985, 0.7989], ["O", 0.7776, 0.9609, 0.4836], ["O", 0.8797, 0.2268, 0.2389], ["O", 0.4756, 0.4072, 0.7949], ["O", 0.3274, 0.0265, 0.7616], ["Ca", 0.099, 0.4213, 0.8953], ["O", 0.3987, 0.8302, 0.9707], ["O", 0.0299, 0.8788, 0.5231], ["O", 0.7024, 0.3904, 0.6457], ["O", 0.7879, 0.87, 0.7207], ["Sm", 0.6504, 0.0, 0.6289], ["O", 0.8314, 0.9293, 0.2242], ["Sm", 0.9506, 0.1819, 0.8464], ["O", 0.6705, 0.5899, 0.7964], ["Ca", 0.016, 0.6667, 0.846], ["O", 0.1089, 0.9445, 0.0427], ["Ca", 0.8019, 0.3912, 0.3272], ["O", 0.8479, 0.0917, 0.9791], ["Sm", 0.8172, 0.4725, 0.7889], ["Ca", 0.7983, 0.7151, 0.5999], ["O", 0.9446, 0.3842, 0.4507], ["O", 0.7958, 0.1319, 0.7078], ["Sm", 0.4679, 0.7165, 0.1041], ["O", 0.656, 0.9372, 0.9477], ["O", 0.8054, 0.7252, 0.4095], ["Sm", 0.1796, 0.9655, 0.4091], ["O", 0.3014, 0.0742, 0.9892], ["Sm", 0.4656, 0.9845, 0.8799], ["Ca", 0.8227, 0.6226, 0.0614], ["Sm", 0.9299, 0.8467, 0.3584], ["O", 0.1386, 0.1758, 0.8163], ["O", 0.9809, 0.155, 0.5475], ["Ca", 0.5656, 0.5487, 0.6397], ["O", 0.2604, 0.3474, 0.9844], ["O", 0.8878, 0.4979, 0.1966], ["Sm", 0.8434, 0.9255, 0.892], ["Ca", 0.0794, 0.7567, 0.0862], ["Ca", 0.2994, 0.3568, 0.3877], ["Sm", 0.3404, 0.2259, 0.8658], ["O", 0.606, 0.7163, 0.5562], ["Ca", 0.1779, 0.2187, 0.0911], ["O", 0.5178, 0.1619, 0.9048], ["O", 0.1662, 0.5372, 0.7396], ["Ca", 0.6323, 0.7709, 0.8385], ["O", 0.9195, 0.6, 0.689], ["O", 0.1539, 0.6079, 0.9778], ["O", 0.2488, 0.5197, 0.283], ["O", 0.9586, 0.3429, 0.723], ["O", 0.9887, 0.0001, 0.7936], ["Sm", 0.0235, 0.2118, 0.3644], ["Sm", 0.328, 0.4507, 0.6663], ["Sm", 0.2948, 0.6761, 0.8641], ["O", 0.1452, 0.3022, 0.2659], ["O", 0.5355, 0.8984, 0.7338], ["O", 0.2974, 0.9999, 0.2697], ["O", 0.7116, 0.3664, 0.9342], ["O", 0.5263, 0.953, 0.4874], ["Ca", 0.4361, 0.8023, 0.6001], ["Sm", 0.5563, 0.2953, 0.5085], ["Ca", 0.7594, 0.0933, 0.3238], ["Sm", 0.1462, 0.2206, 0.6337], ["O", 0.0304, 0.0329, 0.3172], ["O", 0.4346, 0.2136, 0.4076], ["O", 0.0195, 0.2692, 0.9968], ["Sm", 0.0426, 0.4901, 0.5911], ["O", 0.5519, 0.8038, 0.2465], ["O", 0.074, 0.7664, 0.2741], ["O", 0.9096, 0.7733, 0.9775], ["O", 0.2753, 0.8113, 0.4831], ["O", 0.4106, 0.5761, 0.9957], ["Ca", 0.6757, 0.8925, 0.1326], ["Ca", 0.8765, 0.3551, 0.0695], ["Ca", 0.054, 0.4895, 0.3096], ["Sm", 0.5675, 0.5005, 0.9251], ["O", 0.2129, 0.1097, 0.5065], ["O", 0.7204, 0.2542, 0.4322], ["O", 0.3968, 0.6397, 0.7126], ["O", 0.9213, 0.5114, 0.9347], ["O", 0.5601, 0.1614, 0.6335], ["O", 0.635, 0.6666, 0.0257], ["Ca", 0.9558, 0.0452, 0.1371], ["Ca", 0.4722, 0.0507, 0.3194], ["O", 0.1037, 0.6123, 0.4698], ["Ca", 0.1436, 0.748, 0.6061], ["Sm", 0.17, 0.9859, 0.8538], ["Sm", 0.919, 0.9915, 0.6169], ["Sm", 0.2811, 0.9299, 0.1083], ["O", 0.1844, 0.3785, 0.5445], ["Sm", 0.836, 0.2714, 0.5831], ["O", 0.2888, 0.7445, 0.1642], ["O", 0.3214, 0.2633, 0.6871]]}, "structure_after_r2scan": {"lattice_angstrom": [[11.94, 0.368, -0.51], [0.368, 12.027, 0.502], [-0.51, 0.502, 11.751]], "sites_fractional": [["Ca", 0.587, 0.2799, 0.7726], ["Ca", 0.6831, 0.161, 0.0228], ["Ca", 0.2793, 0.4733, 0.117], ["Sm", 0.6313, 0.8413, 0.4049], ["Sm", 0.2371, 0.684, 0.3439], ["O", 0.6267, 0.0844, 0.1925], ["O", 0.4222, 0.4603, 0.5222], ["Ca", 0.3827, 0.1207, 0.5846], ["O", 0.165, 0.7789, 0.8058], ["O", 0.7592, 0.9817, 0.4776], ["O", 0.8544, 0.2525, 0.2389], ["O", 0.4661, 0.4333, 0.8001], ["O", 0.3274, 0.9905, 0.7236], ["Ca", 0.1002, 0.4083, 0.9138], ["O", 0.433, 0.7876, 0.944], ["O", 0.0461, 0.8944, 0.503], ["O", 0.6832, 0.3937, 0.6442], ["O", 0.8033, 0.8697, 0.706], ["Sm", 0.6527, 0.0143, 0.6241], ["O", 0.8521, 0.9209, 0.2398], ["Sm", 0.957, 0.1684, 0.8551], ["O", 0.6599, 0.5899, 0.797], ["Ca", 0.0196, 0.653, 0.8409], ["O", 0.1398, 0.9307, 0.0484], ["Ca", 0.7858, 0.4096, 0.3134], ["O", 0.8514, 0.0737, 0.9839], ["Sm", 0.8111, 0.4615, 0.7913], ["Ca", 0.7604, 0.7137, 0.6261], ["O", 0.9257, 0.4, 0.4502], ["O", 0.7994, 0.1239, 0.7047], ["Sm", 0.4864, 0.6958, 0.1132], ["O", 0.6671, 0.9082, 0.9534], ["O", 0.7961, 0.7318, 0.4403], ["Sm", 0.1897, 0.996, 0.4049], ["O", 0.3351, 0.0313, 0.9697], ["Sm", 0.4821, 0.9745, 0.8685], ["Ca", 0.8432, 0.6257, 0.055], ["Sm", 0.9471, 0.7947, 0.3736], ["O", 0.1496, 0.1617, 0.828], ["O", 0.9735, 0.1555, 0.5409], ["Ca", 0.5349, 0.5633, 0.6395], ["O", 0.2614, 0.3188, 0.0193], ["O", 0.8858, 0.4998, 0.1947], ["Sm", 0.8447, 0.9175, 0.8831], ["Ca", 0.1129, 0.7432, 0.0706], ["Ca", 0.2702, 0.3508, 0.3997], ["Sm", 0.3321, 0.2126, 0.894], ["O", 0.5777, 0.7244, 0.5406], ["Ca", 0.1691, 0.2009, 0.1415], ["O", 0.5254, 0.1546, 0.901], ["O", 0.1523, 0.5269, 0.7484], ["Ca", 0.6178, 0.7538, 0.8674], ["O", 0.8992, 0.5947, 0.6969], ["O", 0.1664, 0.5821, 0.9845], ["O", 0.2476, 0.5149, 0.2943], ["O", 0.9548, 0.336, 0.7244], ["O", 0.9988, 0.9934, 0.794], ["Sm", 0.0116, 0.2354, 0.3606], ["Sm", 0.3084, 0.4542, 0.6642], ["Sm", 0.3028, 0.6482, 0.868], ["O", 0.1234, 0.3329, 0.2587], ["O", 0.5589, 0.891, 0.7278], ["O", 0.2994, 0.0461, 0.2542], ["O", 0.7151, 0.3432, 0.9402], ["O", 0.51, 0.9769, 0.4804], ["Ca", 0.4304, 0.8314, 0.5985], ["Sm", 0.5481, 0.3216, 0.4918], ["Ca", 0.7668, 0.1085, 0.3215], ["Sm", 0.1348, 0.2258, 0.6397], ["O", 0.0614, 0.0819, 0.2738], ["O", 0.4222, 0.2362, 0.3953], ["O", 0.0226, 0.253, 0.0074], ["Sm", 0.017, 0.5064, 0.5861], ["O", 0.5426, 0.8355, 0.2247], ["O", 0.0621, 0.7142, 0.2477], ["O", 0.9343, 0.763, 0.969], ["O", 0.2775, 0.8228, 0.4646], ["O", 0.4247, 0.5437, 0.0313], ["Ca", 0.6855, 0.9162, 0.141], ["Ca", 0.8915, 0.3543, 0.0782], ["Ca", 0.048, 0.5123, 0.2966], ["Sm", 0.5789, 0.4863, 0.9437], ["O", 0.2064, 0.1529, 0.4876], ["O", 0.708, 0.2714, 0.4181], ["O", 0.3582, 0.654, 0.6861], ["O", 0.9252, 0.5011, 0.9408], ["O", 0.5526, 0.1807, 0.6258], ["O", 0.6485, 0.6357, 0.0387], ["Ca", 0.9762, 0.0035, 0.1326], ["Ca", 0.4754, 0.0916, 0.3099], ["O", 0.0885, 0.6423, 0.4775], ["Ca", 0.1745, 0.7525, 0.6071], ["Sm", 0.1863, 0.9626, 0.8496], ["Sm", 0.9234, 0.9836, 0.6072], ["Sm", 0.3172, 0.926, 0.1293], ["O", 0.1629, 0.3899, 0.546], ["Sm", 0.8254, 0.275, 0.5815], ["O", 0.3033, 0.7402, 0.1719], ["O", 0.3185, 0.2622, 0.7033]]}, "run_times": ["r²SCAN and HSE06 on the channel's crystal in our DFT code (4 atoms): 11 s on 16 vCPUs (Intel Xeon).", "melt, quench and vibrations of the glass with PET-MAD, 6 runs (99 atoms): 1,179 to 1,565 s each on 4 vCPUs (AMD EPYC).", "r²SCAN relaxation of the glass in our DFT code, 6 runs (99 atoms): 153 to 1,030 s each on 16 vCPUs (AMD EPYC, Intel Xeon).", "levels of the glass in our DFT code, once with HSE06 and twice with dielectric-dependent PBE0, 6 runs (99 atoms): 249 to 1,017 s each on 16 vCPUs (AMD EPYC, Intel Xeon).", "melt and quench of the insulator on the channel with PET-MAD, 10 runs (285 atoms): 879 to 1,472 s each on 16 vCPUs (AMD EPYC, Intel Xeon).", "r²SCAN relaxation of the stack in our DFT code, 10 runs (375 atoms): 593 to 1,006 s each on 16 vCPUs (AMD EPYC, Intel Xeon)."]}